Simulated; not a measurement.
{"formula": "HgZnSeS", "space_group": "R3m", "property": "large polarons", "method": {"name": "r²SCAN+rVV10, by Fröhlich's model and Feynman's solution of it, from the band masses, the Born charges and the vibrations at Γ, with the response to a field in r²SCAN", "program": "dft", "known_error": "In our tests on six simple semiconductors and halides, the electrons' coupling lay within 20% of the value that follows from measurements in five (listed by Devreese, arXiv:cond-mat/0004497) and was half of it in CuCl (whose measured phonon we took from memory), and holes, edges of d or f bands and compounds of Pb, Bi or Po weren't tested."}, "notes": ["Spin–orbit coupling is left out. Where an edge is made of the levels of Hg or Se, other than s levels, it can change that carrier's mass severalfold, and the other values change with the mass.", "Masses are in electron masses, at the polar phonons' energy from each band edge, and α is the Fröhlich coupling. The model leaves out short-range forces, which can trap a carrier whatever its α.", "The remaining notes are on the crystal's structure and ground state.", "Without spin–orbit coupling, a narrow gap in r²SCAN+rVV10 of a compound of Sb, Te, Hg or Tl can be too wide as well as too narrow."], "caution": "Some of these results are doubtful; see the notes after them.", "values": {"electron_frohlich_coupling": null, "electron_polaron_binding_meV": null, "electron_polaron_mass_m_e": null, "hole_frohlich_coupling": null, "hole_polaron_binding_meV": null, "hole_polaron_mass_m_e": null, "mean_longitudinal_polar_phonon_meV": null}, "structure": {"cell": {"a": 4.069, "c": 20.016}, "sites": [["Hg", "3a", 0, 0, 0], ["Zn", "3a", 0, 0, 0.4971], ["Se", "3a", 0, 0, 0.8687], ["S", "3a", 0, 0, 0.3819]], "relaxed_in": "r²SCAN+rVV10", "starting_structure": "a calculated one from the Alexandria database"}, "ground_state": {"method": "r²SCAN+rVV10", "program": "dft", "energy_above_hull_meV_per_atom": 84, "magnetic_order": "none"}, "notes_on_the_results": {"notes": ["A polar vibration is so soft that the coupling depends on small errors in the forces. The lowest polar one lies at 32 cm⁻¹, and its kinetic energy is 38% Hg, 32% Se and 29% Zn. Adding (2.5 meV)² to the square of each vibration's energy changes the coupling by more than our limit of 8%.", "ε∞ is 7.93 and ε₀ is 14.2, and 1/ε∞ − 1/ε₀, as a mean over directions, is 0.0553. The longitudinal polar modes that screen most lie between 4 and 40 meV. One mean stands for them only roughly. Of all this, only ε∞ counts as a value.", "Electrons, at Γ: the conductivity mass is 0.070, and α uses ⟨√m⟩² = 0.070. Summed over the polar modes, α is 0.37, and with a mean phonon of 23 meV the length √(ħ/2mω) is 48.2 Å. The polaron is bound by 8.8 meV, and its mass is 0.074. None of these numbers for the electrons counts as a value, since they rest on that soft vibration.", "Holes, at Γ: the conductivity mass is 0.53, and α uses ⟨√m⟩² = 0.50, over 2 bands. Summed over the polar modes, α is 0.98, and with a mean phonon of 24 meV the length √(ħ/2mω) is 17.8 Å. The polaron is bound by 23.6 meV, and its mass is 0.65. With the band's anisotropy, the coupling is taken to add to the polaron's mass as α = 1.18 would in a round band. By direction and band, the masses run from about 0.063 to 2.3 or more, so one mass stands for them only roughly. None of these numbers for the holes counts as a value, since they rest on that soft vibration.", "With so narrow a calculated gap, ε∞ and a light band's mass can be far off, and the polarons' values with them."]}, "run_times": {"this_property": ["r²SCAN+rVV10 finite-difference Γ-point phonons with their ground state (4 atoms, 500 k-points): 64 s on 4 vCPUs (Intel Xeon).", "r²SCAN DFPT permittivity and Born charges with their ground state (4 atoms, 500 k-points, further k-points of its own for the field's response): 37 s on 4 vCPUs (AMD EPYC 9R45).", "r²SCAN+rVV10 single point with band energies (4 atoms, 256 k-points, bands at 56 k-points): 8 s on 4 vCPUs (AMD EPYC).", "Together these used 7.3 vCPU-minutes."]}}